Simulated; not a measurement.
{"formula": "Ca2Gd2NiMnO8", "space_group": "Cm", "property": "magnetic ground state among collinear orders", "method": {"name": "r²SCAN+U (U = 2.4 eV on Ni and 1.7 eV on Mn)", "program": "dft", "known_error": "On oxides and halides with a U in our tests, it told rightly whether a magnet has a net moment or is an antiferromagnet in 158 of 184, missed measured ordered moments by 0.3 μB on average, and gave an order to 10 of 11 that really have none. Its competing phases and elements may have used any of our builds. Put on one zero, their energies agreed within 0.13 meV per atom in nine of ten, but about one magnetic run in fifty ended in another state."}, "notes": ["The moments are spins alone, and a site's is that within a sphere whose radius is about 0.4 of its atom's shortest bond.", "A label such as Gd1 counts that element's sites, in the structure's order.", "In our tests on oxides, the gap in r²SCAN with a U missed measured ones by 0.5 eV on average, and was about as often too wide as too narrow."], "caution": "Some of these results are doubtful; see the notes after them.", "values": {"magnetic_order": "ferrimagnetic", "kind_of_order_is_decided_in_this_method": true, "net_moment_μB_per_formula_unit": 5.0, "magnetisation_T": 0.34, "site_moments_μB": {"Gd1": -6.85, "Gd2": 6.82, "Ni": 1.62, "Mn": 2.66, "O2": 0.04, "O3": 0.03, "O5": 0.04, "O6": 0.05}, "list_of_orders": [{"order": "the ground state's order (spins opposed in none of the Mn–Ni pairs at 3.81 Å, none of the Ni–Ni pairs at 6.40 Å, all of the Gd1–Gd2 pairs at 3.78 Å and all of the Gd1–Ni pairs at 3.07 Å)", "energy_meV_per_magnetic_atom": -2.1}, {"order": "spins opposed in none of the Mn–Ni pairs at 3.81 Å, all of the Ni–Ni pairs at 6.40 Å, all of the Gd1–Gd2 pairs at 3.78 Å and all of the Gd1–Ni pairs at 3.07 Å", "energy_meV_per_magnetic_atom": -1.6}, {"order": "Gd opposed to Ni and Mn (spins opposed in none of the Mn–Ni pairs at 3.81 Å, none of the Ni–Ni pairs at 6.40 Å, none of the Gd1–Gd2 pairs at 3.78 Å and all of the Gd1–Ni pairs at 3.07 Å)", "energy_meV_per_magnetic_atom": -0.6}, {"order": "parallel spins", "energy_meV_per_magnetic_atom": 0}, {"order": "spins opposed in all of the Mn–Ni pairs at 3.81 Å, none of the Ni–Ni pairs at 6.40 Å, all of the Gd1–Gd2 pairs at 3.78 Å and none of the Gd1–Ni pairs at 3.07 Å", "energy_meV_per_magnetic_atom": 49}, {"order": "Gd and Mn opposed to Ni (spins opposed in all of the Mn–Ni pairs at 3.81 Å, none of the Ni–Ni pairs at 6.40 Å, none of the Gd1–Gd2 pairs at 3.78 Å and all of the Gd1–Ni pairs at 3.07 Å)", "energy_meV_per_magnetic_atom": 50}, {"order": "Gd and Ni opposed to Mn (spins opposed in all of the Mn–Ni pairs at 3.81 Å, none of the Ni–Ni pairs at 6.40 Å, none of the Gd1–Gd2 pairs at 3.78 Å and none of the Gd1–Ni pairs at 3.07 Å)", "energy_meV_per_magnetic_atom": 51}]}, "structure": {"cell": {"a": 11.663, "b": 5.258, "c": 5.509, "beta": 90.5}, "sites": [["Ca", "2a", 0, 0, 0], ["Ca", "2a", 0.2113, 0, 0.5106], ["Gd", "2a", 0.494, 0, 0.4621], ["Gd", "2a", 0.7176, 0, 0.9702], ["Ni", "2a", 0.3555, 0, 0.9849], ["Mn", "2a", 0.857, 0, 0.4854], ["O", "2a", 0.0185, 0, 0.4297], ["O", "2a", 0.1837, 0, 0.9255], ["O", "2a", 0.5353, 0, 0.0585], ["O", "2a", 0.685, 0, 0.5508], ["O", "4b", 0.3358, 0.2542, 0.2468], ["O", "4b", 0.3764, 0.2538, 0.7247]], "relaxed_in": "r²SCAN+U (U = 2.4 eV on Ni and 1.7 eV on Mn)", "starting_structure": "a calculated one from the Materials Project"}, "ground_state": {"method": "r²SCAN+U", "program": "dft", "energy_above_hull_meV_per_atom": 44}, "notes_on_the_results": {"notes": ["By their coarse meshes of k-points, the list's energies can be several meV off.", "Gd spins are opposed in all of the Gd1–Gd2 pairs at 3.78 Å and in all at 3.81 Å. The pairs of Ni and Mn spins that O bridges at over 140° are Mn–O–Ni at 3.81 Å (166°).", "This is the lowest state found from 39 collinear starts. The list's distances and energies, per Gd or Ni or Mn atom, are from rougher runs with fewer k-points, on the structure relaxed from parallel spins. With the full k-points, and relaxed only where that promised a gain, this state lies 2.1 meV per Gd or Ni or Mn atom below parallel spins. Relaxing this order promised next to no gain, so its structure is the one to which the parallel start relaxed. The list leaves out further states, from −0.6 up."]}}